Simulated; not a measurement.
{"formula": "SrCo2(PO4)2", "space_group": "P-1", "property": "relaxed structure and formation energy", "method": {"name": "r²SCAN+U (U = 2.3 eV on Co)", "program": "dft", "known_error": "On oxides and halides with a U in our tests, it missed measured formation enthalpies by 0.03 eV per atom and volumes by 1% on average. Its competing phases and elements may have used any of our builds. Put on one zero, their energies agreed within 0.13 meV per atom in nine of ten, but about one magnetic run in fifty ended in another state."}, "notes": ["The hull is built from a list of measured and predicted phases of these elements, in the same method. Most of those were relaxed by a learned potential and then loosely by DFT, which in a few left the potential's cell as it was.", "The energies of the metals with a U, and of O₂, F₂ and Cl₂, each have a shift that is fitted to measured formation enthalpies.", "A label such as Co1 counts that element's sites, in the structure's order.", "A crystal with this formula and space group has been made, but this one began from another, predicted structure, and needn't have the same arrangement of atoms.", "The formation energy is relative to fcc Sr (ferromagnetic in r²SCAN, unlike the real metal; the moments lower that metal by about 8 meV per Sr atom), Co's fitted energy, black P (measured enthalpies usually start from red P or else from white P, which lies higher) and O₂'s fitted energy.", "Its gap is called direct or indirect in the zone of the magnetic cell, which is twice as large as the crystal's primitive cell and folds its bands.", "In our tests on oxides, the gap in r²SCAN with a U missed measured ones by 0.5 eV on average, and was about as often too wide as too narrow.", "r²SCAN+U can choose the wrong magnetic order, or give one to a crystal that really has none."], "caution": "Some of these results are doubtful; see the notes after them.", "structure": {"cell": {"a": 5.491, "b": 6.758, "c": 9.281, "alpha": 110.48, "beta": 101.31, "gamma": 98.18}, "sites": [["Sr", "2i", 0.25, 0.202, 0.448], ["Co", "2i", 0.1412, 0.8506, 0.058], ["Co", "2i", 0.4918, 0.3983, 0.149], ["P", "2i", 0.1077, 0.5767, 0.2647], ["P", "2i", 0.3408, 0.0262, 0.8015], ["O", "2i", 0.1202, 0.954, 0.8672], ["O", "2i", 0.1199, 0.4136, 0.1001], ["O", "2i", 0.1547, 0.4763, 0.7041], ["O", "2i", 0.1625, 0.8056, 0.2669], ["O", "2i", 0.2418, 0.9964, 0.6297], ["O", "2i", 0.322, 0.5467, 0.3841], ["O", "2i", 0.4557, 0.1129, 0.1874], ["O", "2i", 0.4886, 0.2638, 0.9145]], "relaxed_in": "r²SCAN+U (U = 2.3 eV on Co)", "before_relaxation": {"source": "a calculated one from the Open Quantum Materials Database", "space_group": "P-1", "cell": {"a": 5.483, "b": 6.679, "c": 9.205, "alpha": 110.27, "beta": 101.09, "gamma": 98.29}, "sites": [["Sr", "2i", 0.2462, 0.2023, 0.4456], ["Co", "2i", 0.1403, 0.8518, 0.0583], ["Co", "2i", 0.4966, 0.4074, 0.1507], ["P", "2i", 0.1089, 0.5756, 0.265], ["P", "2i", 0.3417, 0.0269, 0.8006], ["O", "2i", 0.1188, 0.9506, 0.8656], ["O", "2i", 0.1196, 0.4115, 0.0982], ["O", "2i", 0.1513, 0.4807, 0.6991], ["O", "2i", 0.1575, 0.8077, 0.2659], ["O", "2i", 0.2448, 0.9935, 0.6259], ["O", "2i", 0.3299, 0.5483, 0.384], ["O", "2i", 0.452, 0.1121, 0.1844], ["O", "2i", 0.4848, 0.2711, 0.9121]]}}, "values": {"formation_energy_eV_per_atom": -2.448, "energy_above_hull_meV_per_atom": 0, "band_gap_eV": 3.33, "gap_is_direct": true, "least_direct_gap_eV": 3.33, "density_g_per_cm3": 4.26, "volume_Å3_per_atom": 11.84, "magnetic_order": "antiferromagnetic", "kind_of_order_is_decided_in_this_method": true, "net_moment_μB_per_formula_unit": 0.0, "dimensions_of_bonding": 3, "is_polar": false, "nearest_neighbours_Å": {"P–O": 1.51, "Co–O": 2.0, "Sr–O": 2.53}, "neighbours": {"Sr": "8 O at 2.53 to 2.95 Å [1 more O at 3.36 Å]", "Co1": "6 O at 2.00 to 2.28 Å [CoO₆ octahedron, uneven bonds, angles 69 to 105°]", "Co2": "6 O (4 at 2.01 to 2.07 and 2 at 2.48 to 2.54 Å)", "P1 and P2": "4 O at 1.51 to 1.57 Å", "O1 and O7": "1 P at 1.55 to 1.57 Å, 2 Co at 2.07 to 2.14 Å and 1 Sr at 2.78 to 2.95 Å", "O2": "1 P at 1.56 Å and 2 Co at 2.00 and 2.03 Å", "O3 and O4": "1 P at 1.53 to 1.54 Å, 1 Co at 2.01 to 2.05 Å (P–O–Co 120 to 132°) and 1 Sr at 2.53 to 2.65 Å", "O5": "1 P at 1.51 Å and 2 Sr at 2.54 and 2.67 Å", "O6": "1 P at 1.54 Å, 1 Co at 2.48 Å and 2 Sr at 2.53 and 2.59 Å", "O8": "1 P at 1.57 Å and 3 Co (1 at 2.04, 1 at 2.28 and 1 at 2.54 Å)"}, "shortest_distances_of_other_pairs_Å": {"Co–P": 2.76, "Co–Co": 3.07, "Sr–Co": 3.44}, "lowest_mixture_of_other_formulas": [{"formula": "Co3(PO4)2", "space_group": "P2_1/c", "share_of_atoms": 0.5, "formation_energy_eV_per_atom": -2.041, "structure_is_from": "the Materials Project"}, {"formula": "Sr2Co(PO4)2", "space_group": "P2_1/c", "share_of_atoms": 0.5, "formation_energy_eV_per_atom": -2.855, "structure_is_from": "the Materials Project"}], "energy_above_that_mixture_meV_per_atom": 0}, "notes_on_the_results": {"notes": ["DFT reaches this structure both by itself and after a learned potential has taken the relaxation's first steps. No distortion of lower symmetry was looked for, except any that an order of spins or orbitals brings, so the crystal may be unstable against one.", "Through its 8 O, Sr shares a face with 1 Co, edges with 2 Sr, 2 Co and 1 P, and corners with 1 Co and 6 P. Through its 6 O, Co1 shares a face with 1 Sr, edges with 1 Co and 1 P, and corners with 1 Sr, 4 Co (Co–O–Co 99 to 122°) and 4 P. Through its 6 O, Co2 shares edges with 2 Sr, 1 Co and 1 P, and corners with 4 Co (Co–O–Co 99 to 122°) and 4 P. Through its 4 O, P1 shares an edge with 1 Co, and corners with 4 Sr and 3 Co. Through its 4 O, P2 shares edges with 1 Sr and 1 Co, and corners with 2 Sr and 5 Co.", "Another structure of this formula, one from the Materials Project in space group P-1 too, lies 4 meV per atom below the crystal, which counts as a tie, and its volume is about 15% larger.", "Occupations of the d shells' natural orbitals, out of 1 for each spin, with U = 2.3 eV on Co: Co1, majority 1.00 × 3, 0.99 × 2 and minority 1.00, 0.99, 0.13, 0.09, 0.04; Co2, majority 1.00 × 4, 0.99 and minority 1.00, 0.99, 0.11, 0.08, 0.05.", "The electrons with a U may settle in several states, and this is the lowest that a search found in this cell."]}, "run_times": {"relaxation_and_ground_state": ["The learned potential PET-OMat, first guess at the structure, which DFT may not use (26 atoms): 18 s on 4 vCPUs (AMD EPYC).", "r²SCAN+U single point, 50 runs (spin-polarised): from 9 s (26 atoms, 24 k-points, light settings) to 63 s (52 atoms, 80 k-points) on 16 vCPUs (AMD EPYC), summing to 15 min.", "r²SCAN+U single point (26 atoms, 24 k-points, light settings): 14 s on 4 vCPUs (AMD EPYC).", "r²SCAN+U search for the lowest filling of the orbitals, 2 runs (26 atoms, 12 k-points, spin-polarised, light settings): 3.1 to 3.5 min each on 4 vCPUs (AMD EPYC).", "r²SCAN+U search for the lowest filling of the orbitals (52 atoms, 8 k-points, spin-polarised, light settings): 29 s on 16 vCPUs (AMD EPYC).", "r²SCAN+U relaxation, 2 runs (26 atoms, spin-polarised): 21 s (24 k-points, 6 steps) and 27 s (36 k-points, 7 steps) on 16 vCPUs (AMD EPYC).", "r²SCAN+U single point with band energies, 2 runs (52 atoms, 80 k-points, spin-polarised): 78 s (bands at 38 k-points) and 2.7 min (bands at 107 k-points) on 16 vCPUs (AMD EPYC).", "Together these used 5.8 vCPU-hours."]}}